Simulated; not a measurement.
{"formula": "Cs2LiMnCl6", "space_group": "C2/m", "property": "Bader charges", "method": {"name": "r²SCAN+U+rVV10 (U = 1.7 eV on Mn), with Bader's analysis of the density", "program": "our DFT code", "known_error": "In our tests on over 100 crystals, our DFT code's and VASP's mean charges of an element differed by 0.01 e in the median, and by about 0.3 e at most, in perchlorates, where our DFT code's match a calculation with all the electrons."}, "notes": ["Sites are numbered by element in the order of the structure's list, and are given only where an element's atoms differ by 0.05 e or more.", "A Bader charge is not an oxidation state: in a salt it's usually smaller, and in an alloy it also counts how the atoms share the space.", "Our own script averages the atoms' charges, and gives any maximum of the density on a bond between two like atoms of a non-metal or metalloid to those atoms.", "The remaining notes are on the crystal's structure and ground state.", "In our tests on five chlorides and bromides, the gap in r²SCAN with a U was up to 1.5 eV too narrow.", "r²SCAN+U+rVV10 can choose the wrong magnetic order, or give one to a crystal that really has none."], "caution": "The crystal's structure or ground state is in some doubt; see the notes after the results.", "structure": {"cell": {"a": 12.533, "b": 7.021, "c": 6.028, "beta": 90.69}, "sites": [["Cs", "4i", 0.3278, 0, 0.753], ["Li", "2a", 0, 0, 0], ["Mn", "2c", 0, 0, 0.5], ["Cl", "4i", 0.1634, 0, 0.2457], ["Cl", "8j", 0.075, 0.2341, 0.726]], "relaxed_in": "r²SCAN+U+rVV10 (U = 1.7 eV on Mn)", "starting_structure": "a guess, made by putting other elements into another crystal's structure, and relaxing or resizing it with learned potentials"}, "values": {"mean_charges_e": {"Cs": 0.88, "Li": 0.91, "Mn": 1.6, "Cl": -0.71}, "charges_of_unlike_sites_e": {"Cl1": -0.8, "Cl2": -0.67}, "mean_basin_volumes_Å3": {"Cs": 36.0, "Li": 3.4, "Mn": 9.4, "Cl": 30.0}}, "ground_state": {"method": "r²SCAN+U+rVV10", "program": "our DFT code", "energy_above_hull_meV_per_atom": 0, "magnetic_order": "ferromagnetic", "kind_of_order_is_decided_in_this_method": false}, "notes_on_the_results": {"notes": ["The remaining notes are on the crystal's structure and ground state.", "The magnetic order is undecided, since the lowest states are too close to rank with confidence."]}, "run_times": {"this_property": ["Our DFT code, r²SCAN+U+rVV10 single point with Bader charges (10 atoms, 162 k-points, spin-polarised): 28 s on 16 vCPUs (Intel Xeon)."]}}